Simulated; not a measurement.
{"formula": "C16H11AgF2N3O2P", "space_group": "P-1", "property": "band gap", "method": {"name": "HSE06, without phonons or spin–orbit coupling, but for the values that name the coupling", "program": "dft", "known_error": "In our tests on 80 compounds of Cu or Ag, HSE06 missed the measured gap by 0.35 eV on average, and was usually too narrow."}, "notes": ["Coordinates of k are in the reciprocal axes of the conventional cell."], "caution": "The crystal's structure or ground state is in some doubt; see the notes after the results.", "structure": {"cell": {"a": 6.984, "b": 8.06, "c": 15.071, "alpha": 101.1, "beta": 88.68, "gamma": 107.06}, "sites": [["Ag", "2i", 0.1359, 0.4323, 0.0512], ["C", "2i", 0.0062, 0.5873, 0.2383], ["C", "2i", 0.0459, 0.7142, 0.7824], ["C", "2i", 0.0737, 0.407, 0.6768], ["C", "2i", 0.1265, 0.7209, 0.6981], ["C", "2i", 0.1427, 0.5641, 0.6433], ["C", "2i", 0.2236, 0.5654, 0.557], ["C", "2i", 0.2587, 0.0431, 0.4921], ["C", "2i", 0.2926, 0.5705, 0.4822], ["C", "2i", 0.279, 0.056, 0.3979], ["C", "2i", 0.3087, 0.2671, 0.8756], ["C", "2i", 0.366, 0.5761, 0.3994], ["C", "2i", 0.4009, 0.572, 0.9014], ["C", "2i", 0.3982, 0.2579, 0.7928], ["C", "2i", 0.4309, 0.5836, 0.3241], ["C", "2i", 0.494, 0.5759, 0.8197], ["C", "2i", 0.4891, 0.4154, 0.7622], ["P", "2i", 0.2551, 0.9471, 0.1023], ["O", "2i", 0.1845, 0.765, 0.0486], ["O", "2i", 0.1997, 0.9962, 0.1966], ["N", "2i", 0.0192, 0.4365, 0.1856], ["N", "2i", 0.2411, 0.0326, 0.5673], ["N", "2i", 0.3063, 0.4205, 0.9287], ["H", "2i", 0.0285, 0.8326, 0.8255], ["H", "2i", 0.0618, 0.7072, 0.2112], ["H", "2i", 0.0846, 0.2831, 0.6372], ["H", "2i", 0.1736, 0.8442, 0.6739], ["H", "2i", 0.1334, 0.039, 0.3668], ["H", "2i", 0.2349, 0.1481, 0.9008], ["H", "2i", 0.379, 0.1853, 0.3915], ["H", "2i", 0.3409, -0.0463, 0.3617], ["H", "2i", 0.3956, 0.6924, 0.9465], ["H", "2i", 0.3932, 0.1311, 0.7513], ["H", "2i", 0.4334, 0.2994, 0.2007], ["F", "2i", 0.2051, 0.0755, 0.0454], ["F", "2i", 0.4902, 1.0159, 0.0972]], "relaxed_in": "r²SCAN+rVV10", "starting_structure": "a measured one from the Crystallography Open Database"}, "values": {"band_gap_eV": 2.63, "gap_type": "direct", "valence_top_at": "zone-boundary point k = (0.5, −0.5, 0.5)", "conduction_bottom_at": "zone-boundary point k = (0.5, −0.5, 0.5)", "least_direct_gap_eV": 2.63, "band_gap_with_spin_orbit_eV": 2.61}, "ground_state": {"method": "r²SCAN+rVV10", "program": "dft", "energy_above_hull_meV_per_atom": 346, "band_gap_eV": 1.56, "magnetic_order": "none"}, "notes_on_the_results": {"notes": ["The gap with spin–orbit coupling is HSE06's, less the 0.02 eV that the coupling takes from the gap in r²SCAN on this structure.", "The remaining notes are on the crystal's structure and ground state.", "Its volume ends 6% smaller and its cell's a ends 7% shorter than in the measured structure from which it began. The calculation leaves out thermal and zero-point expansion."]}, "run_times": {"this_property": ["HSE06 single point with band energies (72 atoms, 12 k-points, bands at 8 k-points): 40 s on 32 vCPUs (AMD EPYC).", "r²SCAN single point, 2 runs (72 atoms): 12 s (18 k-points) and 35 s (60 k-points) on 16 vCPUs (AMD EPYC).", "r²SCAN single point with band energies, 3 runs (72 atoms, 18 k-points): from 29 s (bands at 30 k-points) to 38 s (bands at 60 k-points) on 16 vCPUs (AMD EPYC), summing to 97 s.", "r²SCAN+SOC single point with band energies (72 atoms, 18 k-points, with a search for the band edges over many further k-points): 82 s on 16 vCPUs (AMD EPYC).", "Together these used 82 vCPU-minutes.", "Of these, the runs added for a study of the band edges with spin–orbit coupling (methods run: r²SCAN, r²SCAN+SOC) used 60 vCPU-minutes.", "A calculation may also rest on runs that weren't added for it."]}}